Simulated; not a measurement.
{"formula": "LiTlNd2Mo4O16", "space_group": "C2/c", "property": "point defect", "of": {"defect": "Zr on Nd's site"}, "method": {"name": "r²SCAN supercell at one k-point, searched from several starting structures in PBEsol, corrected for its size, and set against HSE06's band edges", "program": "VASP 6.6.1, with our DFT code for the band edges and the permittivity, and pydefect 0.10.1 for the correction"}, "notes": ["Charges from +1 to −1 were calculated, in a supercell of 144 atoms whose images lie 10.3 Å apart. There, at one mean-value k-point, away from Γ, VASP relaxed eleven defect structures with PBEsol, and then, with r²SCAN, the best at each charge that the defect held. A relaxation stops, often at its first step in the second functional, once it is predicted to gain under 4 meV more in the first or 8 meV in the second, and that gain is counted. One that runs out of steps may have up to 50 meV left. The size correction (after Kumagai and Oba) uses a static permittivity of 11.8 to 16.1 by axis.", "Where Zr has a partly filled d or f shell, its levels are less sure, since r²SCAN misplaces such a shell.", "Only the nearest neighbours are listed, so longer bonds may be left out. In such a compound of Mo and Tl, HSE06's gap may be too wide as well as too narrow, and the levels' depths err with it. The edges' error also passes into the formation energies of charged states, and of those with a shallow or localised carrier.", "The remaining notes are on the crystal's structure and ground state.", "Nd is calculated as trivalent, with its 4f electrons held in the core, so their moment and levels are left out. Its PAW file is pslibrary's, regenerated with an added f projector that was set by agreement with VASP.", "The gap in r²SCAN is usually too narrow, but the 4f levels that are left out, above all Pr's and Tb's, can really lie inside a wide gap, and make the real one narrower still.", "The ground state's values with spin–orbit coupling are our DFT code's without it, plus the changes that VASP finds in r²SCAN, since our DFT code can't add it with our PAW files that hold 4f electrons in the core."], "caution": "Some of these results are doubtful; see the notes after them.", "values": {"host_band_gap_eV": 3.81, "stable_charges": [1, 0], "further_charges_may_be_stable": true, "transition_levels": [{"charges": "+1/0", "above_valence_band_eV": 2.98, "below_conduction_band_eV": 0.83}], "formation_energy_with_fermi_level_at_valence_band_top_eV": {"+1": -1.14, "0": 1.84}, "formation_energy_with_fermi_level_in_mid_gap_eV": 0.76, "growth_for_these_energies": {"favours_the_defect": "most", "chemical_potentials_from_elements_at_0_K_eV": {"Zr": -6.99, "Nd": -7.21}, "in_equilibrium_with": ["solid Li₂MoO₄ from the Materials Project", "solid TlNdMo₂O₈ from the Materials Project", "solid ZrO₂ from the Materials Project", "solid NdMo₁₆O₄₄", "solid TlMo₆O₁₇ from the Materials Project"]}, "unpaired_electrons_outside_4f_shells": {"+1": 0, "0": 1}, "capture_of_a_carrier": {"charge_before": 0, "captures": "hole", "zero_phonon_line_eV": 2.98, "relaxation_energy_eV": 1.16, "mean_phonon_energy_meV": 75, "huang_rhys_factor": null, "classical_barrier_to_nonradiative_capture_eV": 0.72, "emission_peak_if_radiative_eV": 1.83, "emission_width_at_300_K_eV": 0.73}}, "structure": {"cell": {"a": 5.331, "b": 12.956, "c": 19.656, "beta": 93.43}, "sites": [["Li", "4e", 0, 0.1848, 0.25], ["Tl", "4e", 0, 0.4649, 0.25], ["Nd", "8f", -0.0001, 0.3536, 0.0337], ["Mo", "8f", 0.0127, 0.2474, 0.6495], ["Mo", "8f", 0.0168, 0.0621, 0.0929], ["O", "8f", 0.1024, 0.0936, 0.3298], ["O", "8f", 0.1263, 0.3635, 0.8296], ["O", "8f", 0.1509, 0.1658, 0.0431], ["O", "8f", 0.1704, 0.2611, 0.5694], ["O", "8f", 0.2222, 0.044, 0.6022], ["O", "8f", 0.231, 0.2119, 0.715], ["O", "8f", 0.235, 0.1561, 0.8651], ["O", "8f", 0.2452, 0.4802, 0.5401]], "relaxed_in": "r²SCAN", "starting_structure": "a calculated one from the Materials Project"}, "ground_state": {"method": "r²SCAN", "program": "our DFT code", "energy_above_hull_meV_per_atom": 0, "magnetic_order_without_4f_moments": "none"}, "notes_on_the_results": {"notes": ["Aligned by the mean electrostatic potential, HSE06's valence-band top lies 0.39 eV below r²SCAN's, and its conduction-band bottom 0.38 eV above r²SCAN's, whose gap is 3.05 eV with the supercell's settings. These values leave out spin–orbit coupling, which hardly changes the ground state's gap. The 4f electrons of Nd are held in the core, so any band edge, level or trapping that they would bring is left out. Unless it is said below, a deep level stays put while those edges move, so its depth changes by that edge's shift.", "At a charge of +1, it has 8 O at 2.07 to 2.55 Å, where Nd had 8 O at 2.37 to 2.57 Å. At a charge of 0, with one unpaired electron and 79% of the atoms' spin on one Mo, it has 8 O at 2.03 to 2.60 Å, where Nd had 8 O at 2.37 to 2.57 Å. At a charge of −1, it has 8 O at 2.11 to 2.51 Å, where Nd had 8 O at 2.37 to 2.57 Å.", "At a charge of 0 the defect can capture a hole from the valence-band top, which frees 2.98 eV. The atoms then move, by 6.6 amu^½ Å in mass-weighted distance, and give 1.16 eV to phonons, so the emission peaks at 1.83 eV. Of that relaxation, 0.20 eV is the correction for the cell's size, mostly for the ions' polarisation beyond it. The motion and its forces are only those within the cell. By the forces that set off that motion, the phonons' mean energy is 75 meV, and so the Huang–Rhys factor is 16. That makes the band 0.69 eV wide at half its height in the cold, and 0.73 eV at 300 K. The two states' parabolas cross 0.72 eV up, which is the classical barrier to capture without light. Any error in HSE06's gap passes into these energies. Stiff modes rule the phonons' mean energy, and far softer ones the atoms' motion, so that Huang–Rhys factor can't be trusted. The hole is taken from its band's edge, though by this method it first traps itself in this crystal, by 0.63 eV, which would lower the zero-phonon line by as much. In our tests in GaN, this method's emission peaks were 0.15 to 0.9 eV too low.", "At a charge of −1, but for the move of the conduction-band bottom to HSE06's, electrons are bound hardly more deeply than in the perfect crystal, if at all, and may lie on the host. So that charge isn't counted. Whether a charge more negative than 0 is stable isn't known, since that turns on an energy that this method can't give.", "These numbers aren't settled, and are only for information. With the Fermi level at the valence-band top, the formation energy came out at 5.60 eV at a charge of −1. Counted from the valence-band top, the runs put the level (0/−1) at 3.76 eV.", "O₂ is taken as no richer than at 1000 K and 1 bar, and all else is at 0 K. With the Fermi level less than 1.14 eV above the valence-band top its energy is below zero, so it would form until it had pushed the Fermi level back."], "on_the_method": {"known_error": "Twenty donors' levels were 0.15 eV from measured ones on average, but the seven deeper than 0.1 eV were 0.4 off and the worst 1.4; formation energies were 0.5 eV off for Schottky and Frenkel pairs, nearly all in halides, and a like calculation of neutral oxygen vacancies was 0.8 eV off."}}, "run_times": {"this_property": ["Our DFT code, r²SCAN single point, 2 runs (48 atoms): 14 s (20 k-points) and 26 s (75 k-points) on 16 vCPUs (Intel Xeon).", "Our DFT code, HSE06 single point with band energies (48 atoms, 12 k-points, bands at 2 k-points): 4.5 min on 32 vCPUs (Intel Xeon).", "Our DFT code, r²SCAN single point with band energies (48 atoms, 45 k-points, bands at 4 k-points): 31 s on 16 vCPUs (Intel Xeon).", "Our DFT code, r²SCAN DFPT Γ-point phonons, permittivity and Born charges with their ground state (48 atoms, 20 k-points, 72-point k-mesh for the field's response in a reduced basis): 1.8 h on 16 vCPUs (Intel Xeon).", "pydefect, finite-size charge corrections, 12 runs: 2 to 3 s each on 4 vCPUs, summing to 30 s.", "Its runs, timed or not, include those on the perfect crystal, and any on an element, but not those behind its hull of competing phases."]}}